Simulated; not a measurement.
{"formula": "YMnO3", "space_group": "P6_3cm", "property": "dielectric response", "method": {"name": "r²SCAN+U (U = 1.7 eV on Mn) finite displacements for the vibrations and the Born charges, by forces and Berry phases, and HSE06 perturbation theory for the electronic permittivity, at 0 K, in its magnetic order and averaged over that order's domains", "program": "dft", "known_error": "In our tests of this method on magnetic insulators in which HSE06 gave a value, most of them with a U, the electronic permittivity was typically 5% from the measured one (12 crystals, whose mean errors reached 10%), and the static one typically 7% (15, many measured at room temperature, whose mean errors reached 21%)."}, "notes": ["Perturbation theory here doesn't take r²SCAN with spin, so the electronic permittivity is HSE06's, on the same structure.", "The indices and the reflectance, at normal incidence, hold well below the gap and above the vibrations, and the polarisability is by Clausius and Mossotti's relation. A single permittivity is a mean over directions, and the single index and the reflectance follow from the mean electronic permittivity. The principal indices are listed lowest first, and the birefringence is their spread.", "Tensors have x along a and y in the plane of a and b, and a Born tensor is that of the atom at its site's listed position, with a row for each direction of the field. An element's sites are numbered in the structure's order.", "The listed frequencies are harmonic, at Γ and transverse, with each degenerate set given once. Stability away from Γ wasn't calculated.", "The static permittivity is for a cell that keeps its shape, so it leaves out any part from a piezoelectric strain.", "The remaining notes are on the crystal's structure and ground state.", "In our tests on oxides, the gap in r²SCAN with a U missed measured ones by 0.5 eV on average, and was about as often too wide as too narrow.", "r²SCAN+U can choose the wrong magnetic order, or give one to a crystal that really has none."], "caution": "Some of these results are doubtful; see the notes after them.", "structure": {"cell": {"a": 6.138, "c": 11.446}, "sites": [["Y", "2a", 0, 0, 0], ["Y", "4b", "1/3", "2/3", 0.044], ["Mn", "6c", 0.3338, 0, 0.2753], ["O", "2a", 0, 0, 0.2986], ["O", "4b", "1/3", "2/3", 0.2561], ["O", "6c", 0.3066, 0, 0.1122], ["O", "6c", 0.3596, 0, 0.4383]], "relaxed_in": "r²SCAN+U (U = 1.7 eV on Mn)", "starting_structure": "a measured one from the Crystallography Open Database"}, "values": {"static_permittivity": 18.0, "electronic_permittivity": 4.49, "ionic_permittivity": 13.5, "refractive_index": 2.12, "principal_refractive_indices": [2.09, 2.09, 2.177], "birefringence": 0.088, "reflectance_below_the_gap": 0.129, "electronic_polarisability_Å3_per_formula_unit": 7.99, "static_permittivity_tensor": [[19.9, 0, 0], [0, 19.9, 0], [0, 0, 14.1]], "electronic_permittivity_tensor": [[4.37, 0, 0], [0, 4.37, 0], [0, 0, 4.74]], "born_charges_e": [{"site": "Y1", "mean": 3.83, "tensor": [[3.67, 0, 0], [0, 3.67, 0], [0, 0, 4.15]]}, {"site": "Y2", "mean": 3.85, "tensor": [[3.74, 0.12, 0], [-0.12, 3.74, 0], [0, 0, 4.06]]}, {"site": "Mn", "mean": 3.54, "tensor": [[3.22, 0, -0.36], [0, 3.31, 0], [-0.05, 0, 4.09]]}, {"site": "O1", "mean": -2.55, "tensor": [[-3.05, 0, 0], [0, -3.05, 0], [0, 0, -1.55]]}, {"site": "O2", "mean": -2.54, "tensor": [[-3.09, -0.02, 0], [0.02, -3.09, 0], [0, 0, -1.43]]}, {"site": "O3", "mean": -2.43, "tensor": [[-1.95, 0, -0.22], [0, -2.03, 0], [-0.17, 0, -3.3]]}, {"site": "O4", "mean": -2.41, "tensor": [[-1.94, 0, -0.18], [0, -1.89, 0], [-0.17, 0, -3.42]]}], "infrared_active_frequencies_cm-1": [152, 164, 166, 206, 236, 240, 245, 263, 295, 308, 358, 366, 400, 412, 429, 440, 463, 477, 484, 561, 592, 627, 680], "permittivity_that_each_adds": [0.0, 0.16, 0.31, 1.65, 0.57, 0.14, 5.84, 0.37, 0.58, 0.44, 0.35, 1.16, 0.02, 0.3, 0.02, 0.01, 0.01, 0.01, 0.77, 0.78, 0.01, 0.0, 0.0], "other_optical_frequencies_cm-1": [95, 102, 119, 126, 141, 153, 204, 209, 217, 223, 244, 252, 253, 259, 262, 300, 304, 338, 347, 358, 394, 396, 398, 426, 433, 436, 452, 477, 514, 523, 531, 592, 627, 687, 755], "highest_polar_longitudinal_frequency_cm-1": 774}, "measured": ["Measured: highest zone-centre phonon 685 cm⁻¹ (10 K, Raman).", "Measured: refractive index 4 (hexagonal, far infrared, 15 to 50 cm-1, far-infrared transmission).", "Measured: static permittivity 20 (298 K, at 20 MHz)."], "ground_state": {"method": "r²SCAN+U", "program": "dft", "energy_above_hull_meV_per_atom": 0, "magnetic_order": "ferrimagnetic", "kind_of_order_is_decided_in_this_method": false}, "notes_on_the_results": {"notes": ["Of the 13.5 that the ions add to the mean permittivity, 5.84 comes from the vibration at 245 cm⁻¹ (kinetic energy 64% O and 32% Y), 1.65 from that at 206 cm⁻¹ (55% Y, 26% Mn and 18% O) and 1.16 from that at 366 cm⁻¹ (90% O). The lowest vibration that adds 0.1 or more is at 164 cm⁻¹ (95% Y), and adds 0.16. The polar vibrations' mean frequency, weighted by what each adds and taken over inverse squares, is 259 cm⁻¹.", "The lowest optical vibration's kinetic energy is 75% Y and 17% Mn, and the highest one's 75% O and 24% Mn.", "Where the gap without exact exchange is narrow or closed, as it is here, HSE06's electronic permittivity can be far off.", "Whether it has a gap depends on its magnetic state, since it is a metal in at least one other that was tried.", "For comparison, the crystal was relaxed again and calculated wholly in PBEsol, with a U of 3.9 eV on Mn. Its volume there is 0.9% smaller. Its gap on the k-mesh is then 1.12 eV. That gives a mean electronic permittivity of 5.60 and a static one of 18.4, with the lowest vibration at 96 cm⁻¹. That relaxation, and any run in PBEsol with phonons or Berry phases, count in this record's times, but not in its values.", "The remaining notes are on the crystal's structure and ground state.", "The magnetic order is undecided, since the lowest states are too close to rank with confidence.", "The gap depends on the order: in r²SCAN+U and on the same k-points, another state, with opposed spins and no net moment, has a gap that is 0.06 eV wider."]}, "run_times": {"this_property": ["r²SCAN+U finite-difference Γ-point phonons with their ground state (30 atoms, 75 k-points, spin-polarised): 18 min on 16 vCPUs (AMD EPYC).", "r²SCAN+U single point with Berry-phase polarisation, 51 runs (30 atoms, 144 k-points, spin-polarised): 30 s to 1.7 min each on 16 vCPUs (AMD EPYC), summing to 62 min.", "HSE06 single point (30 atoms, 24 k-points, spin-polarised): 7.9 min on 16 vCPUs (AMD EPYC).", "HSE06 DFPT permittivity and Born charges with their ground state (30 atoms, 24 k-points, further k-points of its own for the field's response, spin-polarised): 13 min on 32 vCPUs (AMD EPYC).", "PBEsol+U single point, 2 runs (30 atoms, 32 k-points, spin-polarised): 31 to 34 s each on 4 vCPUs (AMD EPYC).", "PBEsol+U single point (30 atoms, 108 k-points, spin-polarised): 26 s on 16 vCPUs (AMD EPYC).", "PBEsol+U search for the lowest filling of the orbitals (30 atoms, 12 k-points, spin-polarised, light settings): 24 s on 4 vCPUs (AMD EPYC).", "PBEsol+U relaxation (30 atoms, 32 k-points, spin-polarised, 6 steps): 28 s on 16 vCPUs (AMD EPYC).", "PBEsol+U single point with band energies, 2 runs (30 atoms, 108 k-points, spin-polarised): 26 s (bands at 5 k-points) and 40 s (bands at 50 k-points) on 16 vCPUs (AMD EPYC).", "PBEsol+U DFPT Γ-point phonons, permittivity and Born charges with their ground state (30 atoms, 75 k-points, further k-points of its own for the field's response, spin-polarised): 7.5 min on 16 vCPUs (AMD EPYC).", "Together these used 33 vCPU-hours."]}}